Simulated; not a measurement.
{"film": "amorphous Y₂Si₂O₇", "guest": "Os", "charge": "+2", "method": "Plane-wave PAW DFT in our DFT code, at Γ, in fixed periodic cells with one added atom of the guest. Many starts were proposed by a learned potential, and r²SCAN found every structure here, with a cutoff of 330 eV, coarse grids and a held total spin. Energies are single points at those structures, with a free spin and the program's search for lower electronic states, in r²SCAN, r²SCAN+rVV10 and PBEsol at 570 eV, and in HSE06 and DD-PBE0 at 510 eV. (The cutoffs are smooth, and the program's warnings quote their upper ends, 10% higher.) Another method may prefer another site, spin or path than r²SCAN's. DD-PBE0 is PBE0 with 1/ε∞ of exact exchange, here 0.32. A full shell with a wide gap was tested for a magnetic state only in r²SCAN. There is no spin–orbit coupling, and no thermal or zero-point term. A cell's highest filled and lowest empty Kohn–Sham levels are given where they lie at the guest, shifted for its images, which can put them outside the gap.", "cells": "The film is modelled by 5 periodic cells, with no surface, which were chosen from 8 for a low energy and a wide gap. They were quenched from the melt, with springs to keep hot anions from pairing: 5 by the learned potential NEP89, under 1 GPa, at a median of about 9 K/ps. The learned potential PET-MAD-S 1.6 then annealed each briefly and kept whichever of 210 or more local disturbances lowered it, and r²SCAN+rVV10 relaxed it to zero stress. This record uses 2 of them.", "check_against_measurements": "This film and charge haven't been checked. In the method's main check, which it missed, singly charged ions' barriers in SiO₂ and As₂Se₃ were about a quarter too low. Six looser comparisons were from 56% too low to 31% too high, and four disputed or doubtful measurements were missed by factors of 2 to 9.", "known_errors": "Cells' barriers scatter by a median 21% of their mean. A missed chain leaves a barrier too high, and a missed site too low. Searched twice as hard from another seed, 11 barriers under 2.8 eV moved by a mean of 7% (37% at worst). Higher ones are usually too high: 11 moved by a mean of 12% (39% at worst), mostly downwards. The RPA, at r²SCAN's structures, differed from 113 full shells' barriers by a mean of 4%, and VASP's r²SCAN from 14 barriers by 1%. In cells four times as large, 9 barriers at charge +1 moved by a mean of 1.4%, and 3 other saddles weren't found again. Real films have rarer and deeper traps, and other defects, than a few small cells do.", "film_alone": {"atoms_in_a_cell": {"O": 70, "Si": 20, "Y": 20}, "density_g_per_cm3": 4.04, "r²SCAN_permittivity_at_Γ_as_a_median_of_three_cells": {"static": 10.99, "optical": 3.09}, "gap_at_Γ_eV": {"r²SCAN": 4.9, "r²SCAN+rVV10": 4.79, "PBEsol": 4.26, "HSE06": 6.02, "DD-PBE0": 7.46}}, "definitions": "A cell's barrier is the highest top on the lowest chain of hops found that takes the guest from its lowest site to a site at least 10 Å away, and counts from the lowest site. The search, in r²SCAN, pulled the guest from the low sites in many directions, ran elastic bands between some of them, converged the saddles that mattered, and relaxed to both sides of each. The other methods were run only at the first site and r²SCAN's one or two highest tops, so they can miss their own highest. It's that atom's own barrier, with no field and no other defect. The charge is the whole cell's, and the barrier has no correction for its images. The film's strain energy is that of its atoms as they stand, with the guest taken away, over the untouched film. Its lasting change compares the last site with the first, each emptied and relaxed. Two of the film's atoms count as bonded up to 0.33 Å over their covalent radii's sum, unless both are Si, Ge, B or P and they share two or more N, O or C neighbours. A bond is listed as broken or made only if their distance also changes by over 0.5 Å, and a metal's contacts with metals, Si or Ge aren't listed.", "this_charge's_mean_energy_over_the_stablest_at_mid-gap_eV": {"r²SCAN": 0.0, "HSE06": 0.0}, "methods_spread_percent_of_r²SCAN's": 8, "methods_agree_on_the_cells'_order": true, "rates": {"about": "log₁₀ of the rate a second of such a move, from each method's mean barrier, with an assumed prefactor of 10¹³ a second, no field, and the film and the charge unchanged. An error of 0.2 eV is 1.5 powers of ten at 400 °C.", "100 °C": {"r²SCAN": -33.7, "r²SCAN+rVV10": -33.6, "PBEsol": -32.1, "HSE06": -35.1, "DD-PBE0": -36.0, "r²SCAN's_slowest_and_fastest_cells": [-38.5, -29.0]}, "400 °C": {"r²SCAN": -12.9, "r²SCAN+rVV10": -12.8, "PBEsol": -12.0, "HSE06": -13.7, "DD-PBE0": -14.2, "r²SCAN's_slowest_and_fastest_cells": [-15.6, -10.3]}}, "by_cell": {"cell 1": {"search": "7 paths that a learned potential proposed, 1474 pulls (93 of them drawing together atoms of the film that had lost a bond) and 32 bands met 615 sites and 130 converged saddles, in 58,746 force calls, of which the last 14,148 gained little or nothing.", "r²SCAN": {"lowest_site": {"film's_bonds_changed": {"broken": {"Y–O": 30}, "made": {"Y–O": 28}}, "neighbours_Å": "O 1.90, O 2.02, O 2.05, O 2.05, Y 2.81", "guest's_Bader_charge_e": 1.01, "cell's_moment_μB": 2.0, "guest's_Hirshfeld_moment_μB": 1.47, "highest_filled_level": {"over_the_film's_valence_edge_eV": 1.87, "share_on_the_guest": 0.6}, "lowest_empty_level": {"over_the_film's_valence_edge_eV": 3.08, "share_on_the_guest": 0.64}, "film's_strain_energy_eV": 4.33, "atoms_within_3.6_Å_of_the_guest_xyz": "O -1.03 0.49 1.52; O -1.72 -0.74 -0.77; O 1.69 0.46 1.07; O 1.20 -0.19 -1.65; Y 2.36 -1.52 -0.01; Y -1.12 -2.84 -0.03; Si 2.30 1.97 0.95; O -0.34 3.09 -0.77; Y -3.10 0.39 0.73; Y -0.66 -0.82 -3.04; Y 1.16 2.08 -2.17; O -0.98 1.34 -2.77; O -0.17 -2.83 -2.01; O 1.00 -3.34 0.48"}, "highest_top": {"distance_from_the_lowest_site_Å": 4.9, "film's_bonds_changed_since_then": {"broken": {"Y–O": 7}, "made": {"Y–O": 5}}, "neighbours_Å": "O 1.83, O 1.97, O 2.03, Y 2.95", "guest's_Bader_charge_e": 0.92, "cell's_moment_μB": 2.0, "guest's_Hirshfeld_moment_μB": 1.48, "highest_filled_level": {"over_the_film's_valence_edge_eV": 0.98, "share_on_the_guest": 0.75}, "lowest_empty_level": {"over_the_film's_valence_edge_eV": 2.5, "share_on_the_guest": 0.67}, "film's_strain_energy_eV": 4.59, "atoms_within_3.6_Å_of_the_guest_xyz": "O 1.31 0.26 -1.25; O -0.11 -0.18 1.96; O -0.98 -0.53 -1.69; O 2.35 -0.54 1.25; Si 1.47 0.26 2.37; Y -1.26 -2.36 1.23; Y 1.83 2.34 -0.35; Si -0.54 -2.14 -2.10; Si -1.43 0.74 -2.68; O -0.46 -3.05 -0.78; O -1.40 2.30 1.85; O 1.59 1.85 2.19; O -0.39 1.98 -2.78"}, "hops": [{"top_eV": 3.48, "neighbours_at_the_top_Å": "O 1.83, O 1.92, O 2.13, O 2.63", "next_site_eV": 3.02, "neighbours_there_Å": "O 1.92, O 1.92, O 2.11, O 2.14", "guest_moves_Å": 2.4, "film's_largest_move_Å": 1.3, "lesser_sites_passed": 1}, {"top_eV": 3.65, "neighbours_at_the_top_Å": "O 1.87, O 1.89, O 2.01", "next_site_eV": 2.84, "neighbours_there_Å": "O 1.84, O 1.93, O 2.16, O 2.27, Y 2.66", "guest_moves_Å": 1.0, "film's_largest_move_Å": 1.1, "lesser_sites_passed": 1}, {"top_eV": 3.77, "top_is": "the highest point of a pull or a band, as no saddle converged", "neighbours_at_the_top_Å": "O 1.82, O 2.08, O 2.10, O 2.36, Y 2.77", "next_site_eV": 3.25, "neighbours_there_Å": "O 1.83, O 2.06, O 2.10, O 2.14", "guest_moves_Å": 1.5, "film's_largest_move_Å": 1.3}, {"top_eV": 3.82, "neighbours_at_the_top_Å": "O 1.83, O 1.97, O 2.03, Y 2.95", "next_site_eV": 2.67, "neighbours_there_Å": "O 1.79, O 2.03, O 2.12, O 2.37, Y 3.64", "guest_moves_Å": 3.3, "film's_largest_move_Å": 2.7, "lesser_sites_passed": 4}, {"top_eV": 3.59, "top_is": "a site with next to no barrier beside it", "neighbours_at_the_top_Å": "O 1.84, O 1.99, O 1.99, Si 3.14", "next_site_eV": 2.57, "neighbours_there_Å": "O 1.82, O 2.11, O 2.12, O 2.19, Y 2.84", "guest_moves_Å": 2.0, "film's_largest_move_Å": 2.4, "lesser_sites_passed": 3}, {"top_eV": 3.35, "neighbours_at_the_top_Å": "O 1.84, O 2.03, O 2.10, Y 2.99", "next_site_eV": 2.87, "neighbours_there_Å": "O 1.85, O 2.06, O 2.09, O 2.15, Y 2.80", "guest_moves_Å": 1.7, "film's_largest_move_Å": 1.2, "lesser_sites_passed": 1}], "film's_bonds_changed_at_the_end": {"broken": {"Y–O": 11}, "made": {"Y–O": 8}}, "lasting_change_in_the_film_eV": 0.44}}, "cell 2": {"search": "20 paths that a learned potential proposed, 1692 pulls (119 of them drawing together atoms of the film that had lost a bond) and 26 bands met 837 sites and 192 converged saddles, in 64,680 force calls, of which the last 14,637 gained little or nothing. It had gone on from a lower site that was found after it first ended.", "r²SCAN": {"lowest_site": {"film's_bonds_changed": {"broken": {"Y–O": 20, "Si–O": 1}, "made": {"Y–O": 19, "Si–O": 2}}, "neighbours_Å": "O 1.96, O 2.00, O 2.06, O 2.07, Y 2.80", "guest's_Bader_charge_e": 1.2, "cell's_moment_μB": 2.0, "guest's_Hirshfeld_moment_μB": 1.63, "highest_filled_level": {"over_the_film's_valence_edge_eV": 1.35, "share_on_the_guest": 0.72}, "lowest_empty_level": {"over_the_film's_valence_edge_eV": 2.69, "share_on_the_guest": 0.73}, "film's_strain_energy_eV": 2.69, "atoms_within_3.6_Å_of_the_guest_xyz": "O -1.67 -0.86 0.55; O 1.93 0.35 -0.42; O -0.74 -0.03 -1.92; O 0.47 0.17 2.01; Y -0.16 -2.79 0.19; O 1.72 -2.01 1.29; O 1.18 2.75 -0.75; Si -0.27 -1.37 -2.77; Si 1.29 -1.13 2.59; Si 2.30 1.72 -1.25; O -1.29 2.89 -0.94; Si -3.24 -0.58 0.36; O 1.35 -1.42 -2.86; O -0.86 -2.71 -2.08; O -1.69 2.49 1.98"}, "highest_top": {"distance_from_the_lowest_site_Å": 7.0, "film's_bonds_changed_since_then": {"broken": {"Y–O": 7}, "made": {"Y–O": 8}}, "neighbours_Å": "O 1.97, O 1.99, O 2.23, O 2.23, O 2.69", "guest's_Bader_charge_e": 1.1, "cell's_moment_μB": 2.0, "guest's_Hirshfeld_moment_μB": 1.6, "highest_filled_level": {"over_the_film's_valence_edge_eV": 1.3, "share_on_the_guest": 0.74}, "lowest_empty_level": {"over_the_film's_valence_edge_eV": 2.56, "share_on_the_guest": 0.66}, "film's_strain_energy_eV": 3.37, "atoms_within_3.6_Å_of_the_guest_xyz": "O -1.22 -0.76 -1.35; O -1.27 0.62 1.39; O 0.98 1.56 -1.27; O 1.00 -1.77 -0.93; O 1.54 1.74 1.34; Si -0.48 -2.21 -1.52; Y 2.80 0.60 -0.42; Si -2.63 -0.25 1.62; Y -0.43 2.70 1.81; O 0.43 -0.07 -3.34; O -3.40 -0.79 0.31"}, "hops": [{"top_eV": 2.99, "neighbours_at_the_top_Å": "O 1.95, O 2.03, O 2.03, O 2.40, O 2.63, Y 3.30", "next_site_eV": 0.96, "neighbours_there_Å": "O 1.92, O 2.02, O 2.03, O 2.15, Y 2.74", "guest_moves_Å": 4.9, "film's_largest_move_Å": 2.3, "lesser_sites_passed": 7}, {"neighbours_at_the_top_Å": "O 1.97, O 1.99, O 2.23, O 2.23, O 2.69", "next_site_eV": 1.28, "neighbours_there_Å": "O 1.91, O 1.92, O 2.08, O 2.14, Y 2.90", "guest_moves_Å": 3.8, "film's_largest_move_Å": 1.5, "lesser_sites_passed": 15}, {"top_eV": 2.71, "neighbours_at_the_top_Å": "O 1.98, O 2.00, O 2.17, O 2.23, O 2.62, Y 2.73", "next_site_eV": 0.73, "neighbours_there_Å": "O 1.96, O 1.96, O 2.00, O 2.08, Y 2.76", "guest_moves_Å": 1.4, "film's_largest_move_Å": 0.8}, {"top_eV": 2.45, "neighbours_at_the_top_Å": "O 1.94, O 2.09, O 2.15, O 2.16, O 2.40", "next_site_eV": 0.51, "neighbours_there_Å": "O 2.02, O 2.05, O 2.06, O 2.07", "guest_moves_Å": 1.1, "film's_largest_move_Å": 2.5, "lesser_sites_passed": 2}, {"top_eV": 2.86, "neighbours_at_the_top_Å": "O 1.96, O 2.02, O 2.48, O 2.60, O 2.64", "next_site_eV": 1.0, "neighbours_there_Å": "O 1.91, O 2.03, O 2.09, O 2.13", "guest_moves_Å": 2.2, "film's_largest_move_Å": 2.0}, {"top_eV": 3.04, "neighbours_at_the_top_Å": "O 1.91, O 1.93, O 2.07, Y 3.18", "next_site_eV": 2.32, "neighbours_there_Å": "O 1.98, O 2.04, O 2.04, O 2.11", "guest_moves_Å": 3.9, "film's_largest_move_Å": 2.0, "lesser_sites_passed": 15}], "film's_bonds_changed_at_the_end": {"broken": {"Y–O": 14, "Si–O": 1}, "made": {"Y–O": 15, "Si–O": 1}}, "lasting_change_in_the_film_eV": 0.21}}}, "run_times": ["further relaxations at one charge, in r²SCAN at the searches' cutoff, in our DFT code, 2 runs (111 atoms): 160 to 187 s each on one H100.", "a stretch of the search for hops, in r²SCAN at the searches' cutoff, in our DFT code, 13 runs (111 atoms): 266 to 4,251 s each on one H100.", "searches for saddles and their ends with a learned potential, and not DFT, 6 runs (111 atoms): 278 to 727 s each on one shared H100.", "saddles from proposed paths, in r²SCAN at the searches' cutoff, in our DFT code, 3 runs (111 atoms): 452 to 722 s each on one H100.", "single points in r²SCAN, with the search for lower states, in our DFT code, 9 runs (110 to 111 atoms): 100 to 1,402 s each on 8 vCPUs (AMD EPYC 9755).", "single points in r²SCAN, then r²SCAN+rVV10, then PBEsol, with the search for lower states, in our DFT code, 6 runs (111 atoms): 318 to 598 s each on 8 vCPUs (AMD EPYC 9755).", "single points in HSE06, then DD-PBE0, with the search for lower states, in our DFT code, 6 runs (111 atoms): 44 to 78 s each on one H100.", "relaxations of the film with the guest taken out, in r²SCAN at the searches' cutoff, in our DFT code, 3 runs (110 atoms): 258 to 522 s each on 4 vCPUs (AMD EPYC 9755)."]}